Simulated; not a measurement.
{"formula": "Pd2AuIn", "space_group": "Pmma", "property": "electric field gradients and quadrupole couplings", "method": {"name": "r²SCAN", "program": "our DFT code", "known_error": "These runs use's own PAW data, which differ from the ground state's."}, "notes": ["The gradients are for atoms at rest. Vzz is the tensor's principal value of largest size. A coupling is the size of eQVzz/h, for the isotope's tabulated quadrupole moment Q (Stone, IAEA, INDC(NDS)-0833, 2021). A site's number counts its element's sites in the structure's order.", "Spin–orbit coupling is left out, which can move the gradients at and beside Au and In. In our tests it moved some heavy elements' by next to nothing, and Bi's in Bi₂Se₃ by over half."], "caution": "Some of these results are doubtful; see the notes after them.", "values": {"sites": {"Pd1": {"Vzz_1e21_V_per_m2": 5.89, "asymmetry": 0.53, "isotope": "105Pd", "quadrupole_coupling_size_MHz": 94.0, "highest_NQR_line_MHz": 26.9}, "Pd2": {"Vzz_1e21_V_per_m2": -3.58, "asymmetry": 0.01, "isotope": "105Pd", "quadrupole_coupling_size_MHz": 57.1, "highest_NQR_line_MHz": 17.1}, "Au": {"Vzz_1e21_V_per_m2": -4.72, "asymmetry": 0.94, "Vzz_axis": "along b", "isotope": "197Au", "quadrupole_coupling_size_MHz": 62.4, "highest_NQR_line_MHz": 35.5}, "In": {"Vzz_1e21_V_per_m2": -5.17, "asymmetry": 0.59, "isotope": "115In", "quadrupole_coupling_size_MHz": 96.4, "highest_NQR_line_MHz": 15.6}}}, "structure": {"cell": {"a": 4.227, "b": 3.807, "c": 8.316}, "sites": [["Pd", "2e", 0.25, 0, 0.1167], ["Pd", "2e", 0.25, 0, 0.6262], ["Au", "2f", 0.25, 0.5, 0.3777], ["In", "2f", 0.25, 0.5, 0.8602]], "relaxed_in": "r²SCAN", "starting_structure": "a calculated one from the Alexandria database"}, "ground_state": {"method": "r²SCAN", "program": "our DFT code", "energy_above_hull_meV_per_atom": 49, "magnetic_order": "none"}, "notes_on_the_results": {"notes": ["By Löwdin's projections in our DFT code, Au's d orbitals hold 9.72 electrons, and dxy + dx²−y² − (dxz + dyz)/2 − dz² is −0.02, with z along the axis of Vzz. These counts move charge from anions to cations, so they compare only between sites with like neighbours, and to about 0.03 electron. A positive imbalance makes Vzz more positive, but uneven p orbitals, which aren't counted, often outweigh it.", "The gradient at Pd1 and Pd2 is what is left of large parts that cancel. In our repeats of gradients over 0.3 × 10²¹ V/m² that passed our other checks, our DFT code's and VASP's sizes differed by over a quarter at 3 of 36 sites of Pd.", "The gradient at Au is less sure than the known error says. Those of linear gold(I) were 11 to 38% too small, and those of square-planar gold(III) up to 1.9 mm/s off, most of all where the measured one is near zero.", "At Pd1, Pd2 and In, a coarser mesh of k-points may change the gradient by up to a quarter, or by 0.04 × 10²¹ V/m² where it is small.", "Where the asymmetry is near 1, Vzz's sign and axis say little.", "The remaining notes are on the crystal's structure and ground state.", "The crystal lies 49 meV per atom above another structure of this formula, one from OQMD in space group P4/mmm."]}, "run_times": {"this_property": ["Our DFT code, r²SCAN single point with electric field gradients (8 atoms, 2,912 k-points): 64 s on 4 vCPUs (Intel Xeon).", "Our DFT code, r²SCAN single point with electric field gradients on a coarser k-mesh as a check (8 atoms, 1,404 k-points): 64 s on 4 vCPUs (Intel Xeon).", "Our DFT code, r²SCAN single point (8 atoms, 660 k-points): 46 s on 4 vCPUs (Intel Xeon).", "Together these used 12 vCPU-minutes."]}}